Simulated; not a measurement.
{"formula": "Ba2BiBr", "space_group": "R-3m", "property": "refractive index and optical absorption", "method": {"name": "r²SCAN+rVV10 by independent particles, moved to HSE06's gap, without excitons, local fields, phonons or spin–orbit coupling", "program": "dft", "known_error": "In our tests on 54 crystals with direct gaps over 1.2 eV, it missed the refractive index measured below the gap by 3% on average, while Abbe numbers were about a quarter too high, and absorption near the edge was often only half the measured."}, "notes": ["If p, d or f levels of Bi form a band edge, spin–orbit coupling mixes them, which can brighten a weak or forbidden transition, though not one that parity forbids, and can shrink the spread between polarisations.", "The onsets share the error of HSE06's gap. In our tests on 56 compounds of Tl, Pb or Bi, HSE06 without spin–orbit coupling missed the measured gap by 0.5 eV on average, and was usually too wide.", "Coordinates of k are in the reciprocal axes of the conventional cell.", "The remaining notes are on the crystal's structure and ground state.", "Without spin–orbit coupling, the gap in r²SCAN+rVV10 of a compound of Pb, Bi or Po can be far wider than the real one, as it is in PbTe and Bi₂Te₃.", "With spin–orbit coupling a gap in r²SCAN+rVV10 is usually too narrow, so it needn't be nearer the real one than the gap without."], "caution": "Some of these results are doubtful; see the notes after them.", "structure": {"cell": {"a": 5.061, "c": 22.89}, "sites": [["Ba", "6c", 0, 0, 0.2531], ["Bi", "3a", 0, 0, 0], ["Br", "3b", 0, 0, 0.5]], "relaxed_in": "r²SCAN+rVV10", "starting_structure": "a calculated one, made by putting other elements into a structure from the Materials Project or the Crystallography Open Database and relaxing it with the learned potential PET-OMat"}, "values": {"refractive_index_at_long_wavelengths": 2.63, "electronic_permittivity": 6.9, "refractive_index_at_589_nm": 3.03, "refractive_index_at_589_nm_by_polarisation": {"across c": 2.99, "along c": 3.13}, "birefringence_at_long_wavelengths": 0.021, "birefringence_at_589_nm": 0.145, "abbe_number": null, "onset_of_direct_absorption_at_1_per_μm_eV": 1.45, "onset_above_band_gap_eV": 0.16, "onset_of_direct_absorption_at_10_per_μm_eV": 1.83, "direct_absorption_at_589_nm_per_μm": 15, "efficiency_of_an_ideal_solar_cell_0.5_μm_thick_by_direct_absorption_percent": 28.0}, "ground_state": {"method": "r²SCAN+rVV10", "program": "dft", "energy_above_hull_meV_per_atom": 50, "magnetic_order": "none"}, "notes_on_the_results": {"notes": ["Every transition is moved up by 0.34 eV, which makes the least direct gap 1.45 eV, as in HSE06. The band gap in HSE06 is 1.30 eV, and without phonons nothing is absorbed between the two.", "The transition across r²SCAN+rVV10's least direct gap, at the zone-boundary point k = (0, 0.5, 1), is weak: its Kane energy 2|p|²/m is 0.66 eV, as a mean over polarisations (0.98 across c and 0.00 along c). The first transition at that point whose mean Kane energy is 1 eV or more lies 2.96 eV higher.", "Some polarisation reaches 1 per μm at 1.45 eV, and at 1.67 eV all of them do, a spread of 0.22 eV. By axis, it is first reached at 1.45 eV across c and 1.67 eV along c.", "Up to 8 eV, the mean ε₂, smoothed by 0.1 eV, has peaks of 5.2 at 2.3 eV, 5.4 at 2.9 eV, 7.3 at 4.8 eV and 2.5 at 7.7 eV.", "Light of 589 nm lies above the direct gap, so the index there is the real part of a complex one, which we haven't tested and which can change fast with the wavelength. The mean index doesn't rise from 656 nm to 486, where it is 3.10 and 2.71, so it has no Abbe number.", "Sunlight (AM1.5G) offers 35.9 mA/cm² above the band gap of 1.30 eV, of which a film 500 nm thick on a mirror, with no reflection at its front, absorbs 30.5 by direct transitions. With only the radiative loss of a perfect absorber with that gap, a film's efficiency would be 28.0%.", "Spin–orbit coupling, which is left out, narrows the least direct gap by 0.35 eV, and may move the onsets by as much. A solar cell's efficiency could be far from this one."]}, "run_times": {"this_property": ["HSE06 single point with band energies (4 atoms, 108 k-points, bands at 2 k-points): 15 s on 16 vCPUs (Intel Xeon).", "r²SCAN+rVV10 single point with independent-particle optics (4 atoms, 196 k-points, 60 bands, k·p interpolation between the k-points): 48 s on 4 vCPUs (Intel Xeon).", "r²SCAN+rVV10 single point with independent-particle optics (4 atoms, 196 k-points, 1 k-point for the optics, 18 empty bands): 18 s on 4 vCPUs (Intel Xeon).", "Together these used 8.4 vCPU-minutes."]}}